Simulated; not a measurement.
{"formula": "MgGeS3", "space_group": "P2_1/c", "property": "spin–orbit splittings at the band edges", "method": {"name": "r²SCAN with spin–orbit coupling", "program": "dft", "known_error": "In our tests on 11 semiconductors with no atom heavier than tellurium, r²SCAN's split-off energies were typically 5% under the measured ones (in Carrier and Wei, arXiv:cond-mat/0403409), while its gaps are usually too narrow, and its spin splittings have had only one test against measurement (Sakano et al., arXiv:1205.3005)."}, "notes": ["The bands, and so the gap, were made self-consistent with spin–orbit coupling, with no atom moved.", "The crystal has an inversion, which with time reversal keeps every level twofold, so no band's spins are split.", "The remaining notes are on the crystal's structure and ground state.", "The gap in r²SCAN+rVV10 is typically 20 to 30% too narrow, by our tests."], "structure": {"cell": {"a": 8.543, "b": 8.462, "c": 6.748, "beta": 94.49}, "sites": [["Mg", "4e", 0.0215, 0.0746, 0.2241], ["Ge", "4e", 0.304, 0.6955, 0.4908], ["S", "4e", 0.082, 0.664, 0.9496], ["S", "4e", 0.2145, 0.0494, 0.9683], ["S", "4e", 0.4642, 0.751, 0.7555]], "relaxed_in": "r²SCAN+rVV10", "starting_structure": "a calculated one from the Open Quantum Materials Database"}, "values": {"r²SCAN_gap_without_the_coupling_eV": 2.83, "r²SCAN_gap_with_the_coupling_eV": 2.83, "valence_top_at": "Γ", "conduction_bottom_at": "Γ", "valence_spin_splitting_meV": 0, "valence_spin_splitting_coefficient_α_eV_Å": 0, "conduction_spin_splitting_meV": 0, "conduction_spin_splitting_coefficient_α_eV_Å": 0}, "ground_state": {"method": "r²SCAN+rVV10", "program": "dft", "energy_above_hull_meV_per_atom": 83, "magnetic_order": "none"}, "notes_on_the_results": {"notes": ["Without the coupling, neither edge is a threefold level that lies clear of the other bands, so no split-off energy is given."]}, "run_times": {"this_property": ["r²SCAN single point (20 atoms, 24 k-points): 13 s on 4 vCPUs (AMD EPYC).", "r²SCAN single point (20 atoms, 90 k-points): 13 s on 16 vCPUs (AMD EPYC).", "r²SCAN single point with band energies (20 atoms, 24 k-points, bands at 64 k-points): 16 s on 16 vCPUs (AMD EPYC).", "r²SCAN single point with band energies (20 atoms, 24 k-points, bands at 11 k-points): 23 s on 4 vCPUs (AMD EPYC).", "r²SCAN+SOC single point with band energies (20 atoms, 24 k-points, with a search for the band edges over many further k-points): 26 s on 16 vCPUs (AMD EPYC).", "Together these used 17 vCPU-minutes."]}}